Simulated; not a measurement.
{"formula": "Mg3Ga2Cl8", "space_group": "C2/m", "property": "refractive index and optical absorption", "method": {"name": "r²SCAN+rVV10 by independent particles, moved to HSE06's gap, without excitons, local fields, phonons or spin–orbit coupling", "program": "dft", "known_error": "In our tests on 54 crystals with direct gaps over 1.2 eV, it missed the refractive index measured below the gap by 3% on average, while Abbe numbers were about a quarter too high, and absorption near the edge was often only half the measured."}, "notes": ["Local fields would lower the index and the absorption most for light polarised perpendicular to its layers. In our tests on four layered semiconductors, that index less the one within the layers was 0.2 to 0.6 too high, so a large birefringence may be half the real one, and a small one many times too small or of the wrong sign.", "The onsets rest on HSE06's gap, which is too narrow in such halides, and leave out excitons, which lower a real edge and so take back part of that error. In our tests on five, that gap lay from 1.5 eV under the measured edge of absorption to 0.3 above it.", "Coordinates of k are in the reciprocal axes of the conventional cell.", "The remaining notes are on the crystal's structure and ground state.", "The gap of a halide in r²SCAN+rVV10 is typically 25 to 35% too narrow, by our tests."], "structure": {"cell": {"a": 14.783, "b": 7.336, "c": 6.368, "beta": 107.62}, "sites": [["Mg", "2a", 0, 0, 0], ["Mg", "4h", 0, 0.2564, 0.5], ["Ga", "4i", 0.2847, 0, 0.8478], ["Cl", "4i", 0.0968, 0, 0.3988], ["Cl", "4i", 0.3948, 0, 0.5607], ["Cl", "8j", 0.0975, 0.2376, 0.8946]], "relaxed_in": "r²SCAN+rVV10", "starting_structure": "a calculated one from the Alexandria database"}, "values": {"refractive_index_at_long_wavelengths": 1.81, "electronic_permittivity": 3.27, "refractive_index_at_589_nm": 1.85, "refractive_index_at_589_nm_by_polarisation": {"along b": 1.84, "along c": 1.84, "perpendicular to the bc plane": 1.87}, "birefringence_at_long_wavelengths": 0.029, "birefringence_at_589_nm": 0.032, "abbe_number": 27, "onset_of_direct_absorption_at_1_per_μm_eV": 4.98, "onset_above_band_gap_eV": 0.05, "onset_of_direct_absorption_at_10_per_μm_eV": 5.12, "direct_absorption_at_589_nm_per_μm": 0, "efficiency_of_an_ideal_solar_cell_0.5_μm_thick_by_direct_absorption_percent": 0.0}, "ground_state": {"method": "r²SCAN+rVV10", "program": "dft", "energy_above_hull_meV_per_atom": 84, "magnetic_order": "none"}, "notes_on_the_results": {"notes": ["Every transition is moved up by 0.61 eV, which makes the least direct gap 4.94 eV, as in HSE06. That is also its band gap, to within 0.02 eV.", "The transition across r²SCAN+rVV10's least direct gap, at the zone-boundary point k = (1, 0, 0), is allowed: its Kane energy 2|p|²/m is 1.76 eV, as a mean over polarisations.", "Some polarisation reaches 1 per μm at 4.94 eV, and at 5.09 eV all of them do, a spread of 0.14 eV. The first polarisation lies at 44° from c and the last along b, 90° apart.", "Up to 12 eV, the mean ε₂, smoothed by 0.1 eV, has peaks of 3.3 at 5.5 eV, 3.5 at 6.4 eV, 3.3 at 7.9 eV and 4.1 at 11.5 eV."]}, "run_times": {"this_property": ["HSE06 single point with band energies (13 atoms, 24 k-points, bands at 10 k-points): 19 s on 16 vCPUs (Intel Xeon).", "r²SCAN+rVV10 single point with independent-particle optics (13 atoms, 60 k-points, 116 bands, k·p interpolation between the k-points): 78 s on 4 vCPUs (Intel Xeon).", "r²SCAN+rVV10 single point with independent-particle optics (13 atoms, 60 k-points, 1 k-point for the optics, 31 empty bands): 38 s on 4 vCPUs (Intel Xeon).", "Together these used 13 vCPU-minutes."]}}